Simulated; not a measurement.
{"formula": "NiGe", "space_group": "Pnma", "property": "Raman spectrum", "method": {"name": "harmonic modes at Γ, from force constants by perturbation theory in r²SCAN", "program": "The DFT code, with our own scripts for the modes and their symmetries", "known_error": "In our tests on 8 metals, half of 23 measured Raman lines were met within 2.1%, but three were 13 to 15% off."}, "notes": ["The lines' areas aren't calculated.", "The k-points can move a metal's low modes far: in our tests a denser mesh raised one by half in one metal, and made a large imaginary one real in another."], "caution": "Some of these results are doubtful; see the notes after them.", "values": {"lines_allowed_by_symmetry": 12, "strongest_line_cm-1": null, "strongest_line_percent_of_area": null, "strongest_line_efficiency_1e-9_per_cm_per_sr": null, "total_efficiency_1e-9_per_cm_per_sr": null, "lines": [{"frequency_cm-1": 105, "symmetry": "B1g", "kinetic_energy_and_motion": "Ge 56%, Ni 44%"}, {"frequency_cm-1": 142, "symmetry": "Ag", "kinetic_energy_and_motion": "Ge 59%, Ni 41%"}, {"frequency_cm-1": 159, "symmetry": "Ag", "kinetic_energy_and_motion": "Ge 79%, Ni 21%"}, {"frequency_cm-1": 199, "symmetry": "Ag", "kinetic_energy_and_motion": "Ni 82%, Ge 18%"}, {"frequency_cm-1": 219, "symmetry": "B2g", "kinetic_energy_and_motion": "Ni 84%, Ge 16%"}, {"frequency_cm-1": 224, "symmetry": "B2g", "kinetic_energy_and_motion": "Ge 66%, Ni 34%"}, {"frequency_cm-1": 243, "symmetry": "B1g", "kinetic_energy_and_motion": "Ni 56%, Ge 44%; stretches Ni–Ge"}, {"frequency_cm-1": 260, "symmetry": "Ag", "kinetic_energy_and_motion": "Ni 56%, Ge 44%; stretches Ni–Ge"}, {"frequency_cm-1": 278, "symmetry": "B2g", "kinetic_energy_and_motion": "Ni 55%, Ge 45%; stretches Ni–Ge"}], "other_lines_cm-1": [161, 161, 201], "optical_modes_by_where_symmetry_allows_them": {"Raman": "4Ag + 2B1g + 4B2g + 2B3g", "infrared": "3B1u + B2u + 3B3u", "neither Raman nor infrared": "2Au"}}, "structure": {"cell": {"a": 5.295, "b": 3.464, "c": 5.794}, "sites": [["Ni", "4c", 0.0053, 0.25, 0.1925], ["Ge", "4c", 0.1904, 0.25, 0.5869]], "relaxed_in": "r²SCAN", "starting_structure": "a measured one from the Crystallography Open Database"}, "ground_state": {"method": "r²SCAN", "program": "dft", "energy_above_hull_meV_per_atom": 0, "magnetic_order": "none"}, "notes_on_the_results": {"notes": ["Of the 12 lines, 9 are described in full.", "In r²SCAN the crystal has no gap, so any laser would be in resonance.", "A separate calculation of its harmonic spectrum, by frozen waves, found no imaginary mode at its own wavevectors."]}, "run_times": {"this_property": ["r²SCAN DFPT Γ-point phonons with their ground state (8 atoms, 840 k-points): 17 min on 16 vCPUs (Intel Xeon)."]}}